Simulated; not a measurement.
{"formula": "Cd4TeSe3", "space_group": "Pmm2", "property": "point defect", "of": {"defect": "Te on Cd's site", "site": ["Cd", "1a", 0, 0, 0]}, "method": {"name": "HSE06 supercell at one k-point, with the atoms held where r²SCAN+rVV10 left them after a search in PBEsol, and corrected for its size", "program": "VASP 6.6.1, with our DFT code for the band gap and the permittivities, and pydefect 0.10.1 for the correction", "known_error": "This sort of defect wasn't checked systematically, but donors' levels deeper than 0.1 eV were 0.3 eV from measured ones on average, and anion vacancies' 0.5 eV."}, "notes": ["Charges from +4 to −2 were calculated, in a supercell of 48 atoms whose images lie 10.7 Å apart. There, at one mean-value k-point, away from Γ, VASP relaxed 31 defect structures with PBEsol, and then, with r²SCAN+rVV10, the best at each charge that the defect held. A relaxation stops, often at its first step in the second functional, once it is predicted to gain under 4 meV more in the first or 8 meV in the second, and that gain is counted. One that runs out of steps may have up to 50 meV left. The size correction (after Kumagai and Oba) uses a static permittivity of 10.1 to 10.2 by axis. Of three sites it is on the one that is lowest at a charge of +4, by 0.17 and 0.25 eV in PBEsol. Its other charges were started only there, and on another site its levels may differ.", "Only the nearest neighbours are listed, so longer bonds may be left out.", "The remaining notes are on the crystal's structure and ground state.", "Without spin–orbit coupling, a narrow gap in r²SCAN+rVV10 of a compound of Sb, Te, Hg or Tl can be too wide as well as too narrow.", "With spin–orbit coupling a gap in r²SCAN+rVV10 is usually too narrow, so it needn't be nearer the real one than the gap without."], "values": {"host_band_gap_eV": 1.28, "stable_charges": [2, 1, 0], "transition_levels": [{"charges": "+2/+1", "above_valence_band_eV": 0.33, "below_conduction_band_eV": 0.95}, {"charges": "+1/0", "above_valence_band_eV": 0.6, "below_conduction_band_eV": 0.68}]}, "structure": {"cell": {"a": 4.391, "b": 8.786, "c": 6.187}, "sites": [["Cd", "1a", 0, 0, 0], ["Cd", "1b", 0, 0.5, 0.038], ["Cd", "2h", 0.5, 0.2616, 0.5377], ["Te", "1c", 0.5, 0, 0.2792], ["Se", "1d", 0.5, 0.5, 0.278], ["Se", "2g", 0, 0.2585, 0.7789]], "relaxed_in": "r²SCAN+rVV10", "starting_structure": "a calculated one from the Materials Project"}, "ground_state": {"method": "r²SCAN+rVV10", "program": "our DFT code", "energy_above_hull_meV_per_atom": 8, "magnetic_order": "none"}, "notes_on_the_results": {"notes": ["VASP then ran HSE06 on five of the defect's structures and on the perfect cell, with the atoms held. Those are the states that were stable in r²SCAN or might become so, and the hybrid hasn't tested any other charge. The valence-band top is the perfect cell's highest level, moved by r²SCAN's step from its k-point to the true top, and the gap of 1.3 eV is HSE06's by our DFT code. These values leave out spin–orbit coupling, which narrows the ground state's gap by 0.12 eV.", "As the Fermi level rises through the gap, the defect's charge goes from +2 to +1, then 0. (+2/+1) lies 0.33 eV above the valence-band top and 0.95 eV below the conduction-band bottom. (+1/0) lies 0.60 eV above the valence-band top and 0.68 eV below the conduction-band bottom. No negative state was found to be stable in the gap (though the crossing (0/−1) lies only 0.38 eV inside the conduction band).", "Counting from the valence-band top, the study from r²SCAN+rVV10's energies, in the same gap, has (+2/+1) at 0.24 eV; (+1/0) at 0.59 eV.", "At a charge of +2, it has 2 Se at 2.80 Å and 2 Te at 2.87 Å, where Cd had 2 Se at 2.65 Å and 2 Te at 2.79 Å. At a charge of +1, with one unpaired electron and 87% of the atoms' spin on two Te, it has 2 Se at 2.77 Å and 2 Te at 2.87 to 3.27 Å, where Cd had 2 Se at 2.65 Å and 2 Te at 2.79 Å, and lies 0.6 Å off the site. At a charge of 0, it has 2 Te at 2.86 Å and 1 Se at 2.85 Å, where Cd had 2 Se at 2.65 Å and 2 Te at 2.79 Å (of which 1 Se is now 3.63 Å away), and lies 1.1 Å off the site."]}, "run_times": {"this_property": ["Our DFT code, r²SCAN single point, 2 runs (8 atoms): 9 s (54 k-points) and 18 s (144 k-points) on 4 vCPUs (Intel Xeon 6975P-C).", "Our DFT code, r²SCAN single point with band energies, 3 runs (8 atoms): from 12 s (96 k-points, bands at 4 k-points) to 24 s (108 k-points, bands at 4 k-points) on 4 vCPUs, summing to 55 s.", "Our DFT code, HSE06 single point (8 atoms, 90 k-points): 1.7 min on 16 vCPUs (AMD EPYC).", "Our DFT code, r²SCAN DFPT Γ-point phonons, permittivity and Born charges with their ground state (8 atoms, 96 k-points, 350-point k-mesh for the density and further k-points of its own for the field's response): 2.7 min on 16 vCPUs (Intel Xeon).", "pydefect, finite-size charge corrections, 33 runs: 2 to 4 s each on 4 vCPUs, summing to 75 s.", "Its runs, timed or not, include those on the perfect crystal, and the semilocal search for the defect's structures."]}}